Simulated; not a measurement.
{"formula": "Rh2HfAl", "space_group": "P4/mmm", "property": "Bader charges", "method": {"name": "r²SCAN, with Bader's analysis of the density", "program": "our DFT code", "known_error": "In our tests on over 100 crystals, our DFT code's and VASP's mean charges of an element differed by 0.01 e in the median, and by about 0.3 e at most, in perchlorates, where our DFT code's match a calculation with all the electrons."}, "notes": ["A Bader charge is not an oxidation state: in a salt it's usually smaller, and in an alloy it also counts how the atoms share the space.", "Our own script averages the atoms' charges, and gives any maximum of the density on a bond between two like atoms of a non-metal or metalloid to those atoms.", "Electrons between the atoms, as in an electride, count as an atom's unless the density has a maximum there.", "The values leave out spin–orbit coupling."], "caution": "The crystal's structure or ground state is in some doubt; see the notes after the results.", "structure": {"cell": {"a": 3.213, "c": 5.973}, "sites": [["Rh", "2g", 0, 0, 0.2608], ["Hf", "1c", 0.5, 0.5, 0], ["Al", "1d", 0.5, 0.5, 0.5]], "relaxed_in": "r²SCAN", "starting_structure": "a calculated one from the Alexandria database"}, "values": {"mean_charges_e": {"Rh": -1.68, "Hf": 1.69, "Al": 1.66}, "mean_basin_volumes_Å3": {"Rh": 21.0, "Hf": 12.3, "Al": 7.3}}, "ground_state": {"method": "r²SCAN", "program": "our DFT code", "energy_above_hull_meV_per_atom": 79, "magnetic_order": "none"}, "notes_on_the_results": {"notes": ["The remaining notes are on the crystal's structure and ground state.", "The crystal lies 79 meV per atom above another structure of this formula, one from OQMD in space group I4/mmm."]}, "run_times": {"this_property": ["Our DFT code, r²SCAN single point with Bader charges (4 atoms, 3,388 k-points): 38 s on 4 vCPUs (Intel Xeon)."]}}